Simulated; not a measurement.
{"capacitor": "A film of wurtzite AlN (0001), 6 cation planes thick, at the polar bulk's lattice, between Ru(0001) electrodes", "model": "It's a periodic stack at 0 K, which starts as one domain with abrupt, coherent interfaces, though the search may move their outermost anions. One slab of the electrode joins the film's top to the next image's bottom, which shorts the capacitor. The cell's area is 25.0 Å², each plane has 3 of the film's cations, and the electrodes are strained onto it. Unless a change is named, the film starts stoichiometric, in whole bilayers. Polarisation is counted from the flat, layered form's, so it points to the metal-polar face.", "method": "Plane-wave PAW DFT in VASP 6.6.1 at 520 eV, with 6 irreducible k-points, Gaussian smearing of 0.15 eV and no spin. For each face the learned potential PET-MAD proposed structures, from a basin-hopping search of the registry and the outermost atoms' places, at one orientation of the electrode. Where it found several low ones, they were ranked by three DFT steps each, in a film of 6 cation planes whose middle was held as in the bulk. The whole stack's atoms and its third cell vector were then relaxed in r²SCAN+rVV10, with PET-MAD proposing the steps. Every other method is a single point on that structure. A barrier is the distance from the Fermi level to the film's band edge, extrapolated to its outermost cations along the straight line of the electrostatic potential at its middle's atoms, whose slope is the field. In a polar (001) fluorite that line is fitted with a tail from each face, which falls to 31% a plane, so its field is the one that the middle would have without the faces' distortions. r²SCAN+rVV10's edges are those of a crystal that repeats the film's middle, on a Γ-centred mesh and without spin–orbit coupling. Each other method's edges are those, moved by its difference from r²SCAN+rVV10 in the bulk. r²SCAN+rVV10, PBEsol, LDA and RPBE, whose gaps are too small, are each self-consistent in the whole stack, as is TASK, whose gap is wider. The values with HSE06's edges keep r²SCAN+rVV10's potential and Fermi level in the stack. The polarisation is the Berry phase of the crystal that repeats the middle, and the displacement field adds the electrons' response to the film's field, by PBEsol's optical permittivity. A layer's offset is null where it lacks a fifth or more of the bulk's anions. A contact is a pair within 1.2 times the sum of its covalent radii, and isn't a bond where anions lie between two metals.", "known_errors": "These ideal interfaces miss our marks against measured ones, which are rough, oxidised and full of defects. Our 52 barriers with HSE06's edges are a mean of 0.6 eV (28%) off, counting three that we couldn't calculate as wholly wrong, and their changes between electrodes 0.47 eV (94%), with 71% of signs right. In GaN the Fermi level always came out too near the valence band, by up to 1.2 eV. In our own tests, HSE06 in the whole stack differed from its edges alone by a mean of 0.15 eV, and by up to 0.7 (25%). An electrode twice as thick moved two stacks' barriers by up to 0.07 eV (3%), and Quantum ESPRESSO matched VASP's PBEsol barriers to a mean of 0.01 eV (under 1%). The barriers' changes on switching also miss our mark. Eight are a mean of 0.7 eV (130%) from measured ones, which is worse than guessing no change. SrRuO₃'s screening length on BaTiO₃ is 2.1 and 3.4 times two measured ones. An electrode twice as thick moved two stacks' changes by 0.05 eV (14 and 10%). Faces of nearly the same energy can have very different barriers, and the search can miss a lower one. Between HfO₂, Hf₀.₅Zr₀.₅O₂ and ZrO₂ on one electrode, beyond the usual shift between those films, 30% of the barriers differed by over 0.25 eV (14% of their mean), and the worst by 2.5 eV, which can reverse the change on switching. So such a difference may come from the face that was found, and not from the film or electrode.", "numerical_checks": "The relaxation took 8 DFT points, and left a largest force of 0.024 eV/Å. A single point with spin ended with no moment over 0.05 µB. A finer k-mesh moves PBEsol's barriers by up to 0.042 eV (1.0% of its gap), and the voltage across the film from 0.185 to 0.127 V (by 31%).", "doubts": ["Some of these results are doubtful; see the notes after them."], "the_film's_bulk": {"lattice": "stress-free", "atoms_in_its_cell": 4, "that_cell's_r²SCAN+rVV10_edges_A": [3.101, 3.101, 4.968], "angles_deg": [90.0, 90.0, 120.0], "gaps_eV": {"r²SCAN+rVV10": 4.93, "PBEsol": 4.22, "LDA": 4.32, "RPBE": 4.34, "TASK": 6.01, "HSE06": 5.67}, "the_polar_phase's_r²SCAN+rVV10_polarisation_across_the_film_uC_per_cm2": 135.2, "its_PBEsol_optical_permittivity": 4.7}, "the_electrodes": {"crystal": "hcp Ru", "face": "Ru(0001)", "r²SCAN+rVV10_bulk_a_b_c_A": [2.699, 2.699, 4.255], "principal_strains_to_fit_the_film_percent": [-0.5, -0.5], "atomic_planes": 6, "atoms_in_its_first_plane": {"Ru": 4}}, "on_switching": {"about": "The downward state is the upward one inverted. Each polarity has its own lowest interfaces, so these include any change in their bonding or registry, which a real electrode may not follow. The effective screening length is ε₀ times the barrier's change over the displacement field's, and is negative where that bonding outweighs the imperfect screening.", "either_electrode": {"electron_barrier_with_the_polarisation_pointing_away_less_towards_it_eV": {"r²SCAN+rVV10": -0.15, "PBEsol": -0.18, "LDA": -0.17, "RPBE": -0.18, "TASK": -0.13, "the_methods_agree_in_sign": "yes", "PBEsol_on_a_finer_k-mesh": -0.13}, "r²SCAN+rVV10_effective_screening_length_A": -0.005}}, "polarised_upwards": {"outcome": "It stays polar, with 100% of the bulk's polarisation across its middle.", "between_the_outermost_cation_planes_A": 12.47, "barriers_at_the_bottom_and_top_eV": {"HSE06's edges on r²SCAN+rVV10's line-up": {"for_electrons": [3.14, 3.29], "for_holes": [2.53, 2.38]}, "r²SCAN+rVV10": {"for_electrons": [3.05, 3.2], "for_holes": [1.88, 1.73]}, "PBEsol": {"for_electrons": [2.53, 2.72], "for_holes": [1.69, 1.51]}, "LDA": {"for_electrons": [2.64, 2.8], "for_holes": [1.69, 1.52]}, "RPBE": {"for_electrons": [2.62, 2.8], "for_holes": [1.72, 1.55]}, "TASK": {"for_electrons": [3.9, 4.02], "for_holes": [2.12, 1.99]}, "PBEsol_on_a_finer_k-mesh": {"for_electrons": [2.57, 2.7], "for_holes": [1.65, 1.52]}}, "upward_field_in_the_film_MV_per_cm": {"r²SCAN+rVV10": 1.2, "PBEsol": 1.5, "LDA": 1.3, "RPBE": 1.4, "TASK": 1.0}, "r²SCAN+rVV10_in_the_middle": {"upward_polarisation_of_its_structure_at_no_field_uC_per_cm2": 135.6, "upward_displacement_field_uC_per_cm2": 136.1, "strain_across_the_film_percent": 0.0}, "r²SCAN+rVV10_cation_planes_from_the_bottom": {"height_A": [0.0, 2.49, 4.97, 7.45, 9.94, 12.47], "cations'_offset_above_their_layer's_anions_A": [0.57, 0.59, 0.59, 0.59, 0.59, 0.63], "that_offset_in_the_bulk_A": [0.59, 0.59, 0.59, 0.59, 0.59, 0.59], "states_at_the_Fermi_level_per_eV_and_cation": [0.0067, 0.00061, 8.6e-05, 0.00036, 0.0035, 0.01], "cations'_mean_Bader_charge_e": [2.39, 2.4, 2.4, 2.4, 2.4, 2.28]}, "r²SCAN+rVV10_interfaces": {"bottom": {"outermost_cations_to_the_electrode's_first_plane_A": 2.64, "that_plane's_buckling_A": 0.05, "outermost_non-metals'_heights_beyond_those_cations_A": {"N": [0.54, 0.57, 0.58]}, "contacts_from_the_film_to_the_electrode": [{"pair": "N–Ru", "per_nm2": 12.0, "shortest_and_mean_A": [2.18, 2.2]}, {"pair": "Al–Ru", "per_nm2": 16.0, "shortest_and_mean_A": [2.81, 2.91]}], "Bader_charge_of_the_electrode's_nearer_half_e_per_nm2": 2.91, "outermost_non-metals'_mean_Bader_charges_e": {"N": -2.08}, "search": "PET-MAD relaxed 192 structures, and DFT tried 2. In J/m² over the chosen one they had 0.00, 0.01 in r²SCAN+rVV10, roughly, and 0.00, 0.09 on PET-MAD."}, "top": {"outermost_cations_to_the_electrode's_first_plane_A": 2.5, "that_plane's_buckling_A": 0.04, "outermost_non-metals'_heights_beyond_those_cations_A": {"N": [-0.64, -0.63, -0.63]}, "contacts_from_the_film_to_the_electrode": [{"pair": "Al–Ru", "per_nm2": 24.0, "shortest_and_mean_A": [2.63, 2.86]}], "Bader_charge_of_the_electrode's_nearer_half_e_per_nm2": -5.52, "outermost_non-metals'_mean_Bader_charges_e": {"N": -2.38}, "search": "Of 192 structures relaxed on PET-MAD, no other was distinct and low enough to try in DFT."}}, "r²SCAN+rVV10_structure": {"formula": "N18Al18Ru24", "cell_A": [[0.0, 5.371, 0.0], [-4.651, 2.685, 0.0], [1.518, -2.65, 28.163]], "atoms_x_y_z_A": "Ru -1.61 4.50 -6.82; Ru -1.61 1.82 -6.82; Ru -3.93 5.85 -6.82; Ru -3.93 3.16 -6.82; Ru -0.84 3.15 -4.69; Ru -0.81 0.47 -4.69; Ru -3.16 4.52 -4.69; Ru -3.16 7.19 -4.68; Ru -1.60 4.52 -2.68; Ru -1.60 1.69 -2.64; Ru -4.04 5.90 -2.63; Ru -3.80 3.21 -2.63; N -1.53 6.24 -0.58; N -3.08 3.53 -0.57; N -4.60 6.22 -0.54; Al -4.63 8.02 0.00; Al -1.52 2.65 0.00; Al -3.07 5.33 0.00; N -4.63 8.02 1.90; N -1.52 2.65 1.90; N -3.06 5.33 1.90; Al -4.62 6.23 2.48; Al -1.52 6.23 2.49; Al -3.07 3.54 2.49; N -1.52 6.23 4.38; N -3.07 3.55 4.38; N -4.62 6.23 4.38; Al -4.62 8.02 4.97; Al -1.52 2.65 4.97; Al -3.07 5.34 4.97; N -4.62 8.02 6.86; N -1.52 2.65 6.86; N -3.07 5.34 6.86; Al -1.52 6.23 7.45; Al -3.07 3.55 7.45; Al -4.62 6.23 7.46; N -1.52 6.23 9.35; N -3.07 3.55 9.35; N -4.63 6.23 9.35; Al -4.62 8.02 9.94; Al -1.53 2.65 9.94; Al -3.08 5.34 9.94; N -3.08 5.34 11.83; N -4.62 8.03 11.84; N -1.53 2.64 11.85; Al -1.53 6.21 12.47; Al -3.06 3.56 12.47; Al -4.64 6.24 12.47; Ru -1.64 4.56 14.94; Ru -3.97 3.20 14.97; Ru -1.64 1.85 14.97; Ru -3.99 5.88 14.99; Ru -0.10 4.53 17.05; Ru -2.40 5.89 17.05; Ru -0.09 1.86 17.06; Ru -2.43 3.21 17.06; Ru -3.97 3.19 19.17; Ru -3.95 5.88 19.17; Ru -1.64 1.86 19.17; Ru -1.64 4.54 19.17"}}, "notes_on_the_results": {"doubts": ["In this stack, a finer k-mesh moves PBEsol's barriers by up to 0.042 eV (1.0% of its gap), and the voltage across the film from 0.185 to 0.127 V (by 31%)."]}, "run_times": ["r²SCAN+rVV10 relaxation of the film's bulk crystal in VASP (4 atoms): 126 s on 32 vCPUs (AMD EPYC).", "r²SCAN+rVV10, PBEsol, LDA, RPBE, TASK band edges of the film's bulk crystal in VASP (4 atoms): 22 s on 32 vCPUs (AMD EPYC).", "HSE06 band edges of the film's bulk crystal in VASP (4 atoms): 49 s on 32 vCPUs (AMD EPYC).", "r²SCAN+rVV10 Berry phases and PBEsol optical permittivity of the film's bulk crystal in VASP (4 atoms): 206 s on 32 vCPUs (Intel Xeon).", "r²SCAN+rVV10 relaxation of an electrode's bulk crystal in VASP (2 atoms): 217 s on 16 vCPUs (AMD EPYC).", "search for an interface's structure with the learned potential PET-MAD, 2 runs (48 atoms): 222 to 245 s each on 32 vCPUs (AMD EPYC).", "first relaxation of a capacitor with the learned potential PET-MAD, 2 runs (60 atoms): 18 s each on 8 vCPUs (AMD EPYC).", "r²SCAN+rVV10 relaxation of a capacitor in VASP, with steps from PET-MAD, 3 runs (60 atoms): 629 to 1,249 s each on 32 vCPUs (AMD EPYC, Intel Xeon).", "r²SCAN+rVV10 single point of a capacitor in VASP, with Bader charges by critic2 (60 atoms): 278 s on 32 vCPUs (Intel Xeon).", "PBEsol, LDA, RPBE single points of a capacitor in VASP (60 atoms): 209 s on 32 vCPUs (AMD EPYC).", "PBEsol single point of a capacitor in VASP (60 atoms): 201 s on 32 vCPUs (AMD EPYC).", "r²SCAN+rVV10 single point of a capacitor with spin in VASP (60 atoms): 453 s on 32 vCPUs (AMD EPYC).", "TASK single point of a capacitor in VASP (60 atoms): 180 s on 32 vCPUs (AMD EPYC).", "r²SCAN+rVV10 band edges and Berry phase of a crystal that repeats the film's middle in VASP (4 atoms): 62 s on 32 vCPUs (AMD EPYC)."]}